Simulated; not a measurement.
{"formula": "Ba2RhRuO6", "space_group": "C2/m", "property": "orbital make-up of the electronic states", "method": {"name": "r²SCAN, with Löwdin's projections of the states", "program": "our DFT code", "known_error": "In our tests on 61 crystals, our DFT code and VASP agreed within 0.05 eV on a centre and 1 point on a share nine times in ten, but another choice of orbitals often changes a share by 10 to 60% of itself, and typically moves a centre by 0.1 eV, or by 0.3 for an early metal's d and 0.7 for a metal's p."}, "notes": ["Our DFT code projects the states on free atoms' orbitals, made orthogonal by Löwdin's method, and our own script averages over energy, so counts and shares are approximate.", "A shell's centre is the mean energy of the middle 80% of its filled states, over all its element's atoms, and its marks are the means around their 10% and 90% points. Its count includes its share of the bonds, so a formally empty shell has one too.", "What a shell has below the lowest energy that is counted, as in the 2s bands of N, O and F, is left out, so its count can be short.", "Energies are from the Fermi level, and states are counted down to −12 eV, or −17 for Ba 5p. A shell may have gaps between its marks, so its centre is a mean and needn't be a level. Weight in a distant band can pull a mark far out, and the centre too.", "Densities of states are of both spins, and are converged to about 5%, except beside narrow peaks and in dips. Those at the Fermi level are averaged over about 0.1 eV, so beside a steep edge they take in its tail.", "The rest of the states lies in shells that aren't named, such as most elements' outer s, or in no orbital, as between the atoms. Most metals' empty p shells aren't projected on, so their neighbours' counts and shares take in part of that weight.", "The empty d shell of Ba is projected on for the shares, and not for the counts.", "The d shell of Ba is wide enough to take in part of the neighbours' states, so its weight at the Fermi level can be too high.", "These states are calculated without spin–orbit coupling, which would split Ba 5p.", "The remaining notes are on the crystal's structure and ground state.", "Without a U, r²SCAN can turn an insulating oxide or halide with moments into a metal.", "r²SCAN can give a metal moments that are too large, or that the real one lacks, and can choose the wrong order."], "caution": "The crystal's structure or ground state is in some doubt; see the notes after the results.", "values": {"filled_shells": {"Ba 5p": {"electrons_per_atom": 5.9, "centre_eV": -11.33, "lower_mark_eV": -11.7, "upper_mark_eV": -9.4}, "Rh 4d": {"electrons_per_atom": 7.2, "centre_eV": -3.07, "lower_mark_eV": -6.3, "upper_mark_eV": -0.4}, "Ru 4d": {"electrons_per_atom": 5.7, "centre_eV": -4.64, "lower_mark_eV": -7.0, "upper_mark_eV": -0.8}, "O 2p": {"electrons_per_atom": 5.1, "centre_eV": -3.56, "lower_mark_eV": -6.5, "upper_mark_eV": -1.1}}, "states_at_the_fermi_level_per_eV_per_atom": 0.098, "mean_states_per_eV_per_atom_in_ranges_from_the_fermi_level": {"−1.5 to 0 eV": 0.53, "−0.3 to 0 eV": 0.29, "0 to 0.3 eV": 0.11, "0 to 1.5 eV": 0.36}, "shares_at_the_fermi_level_percent": {"O 2p": 37, "Rh 4d": 36, "Ru 4d": 19, "Ba 5d": 2, "the rest": 6}, "states_at_the_fermi_level_per_eV_per_atom_of_its_element": {"Ba 5d": 0.009, "Rh 4d": 0.36, "Ru 4d": 0.19, "O 2p": 0.061}}, "structure": {"cell": {"a": 9.84, "b": 5.678, "c": 5.701, "beta": 125.38}, "sites": [["Ba", "4i", 0.2502, 0, 0.7501], ["Rh", "2a", 0, 0, 0], ["Ru", "2d", 0, 0.5, 0.5], ["O", "4i", 0.2551, 0, 0.2295], ["O", "8j", 0.0134, 0.2548, 0.2687]], "relaxed_in": "r²SCAN", "starting_structure": "a calculated one from the Alexandria database"}, "ground_state": {"method": "r²SCAN", "program": "our DFT code", "energy_above_hull_meV_per_atom": 45, "magnetic_order": "ferromagnetic"}, "notes_on_the_results": {"notes": ["Within 1.5 eV of the Fermi level the density of states, per eV and atom and averaged over about 0.1 eV, is highest (1.03) at −0.55 eV. It stays above half of that from −0.88 to −0.28 eV. Within 1.5 eV of the Fermi level it is lowest (0.083) at +0.05 eV.", "The remaining notes are on the crystal's structure and ground state.", "The ground state leaves out spin–orbit coupling, which is strong on Ru, and can change or remove the moments, and with them the order and any gap."]}, "run_times": {"this_property": ["Our DFT code, r²SCAN single point with density of states, 2 runs (10 atoms, 8×8×8 k-mesh, 14×14×14 k-mesh for the density of states, spin-polarised): 1.9 to 2.4 min each on 16 vCPUs (Intel Xeon).", "Of these, the runs added for the analysis of the shells (methods run: r²SCAN) used 39 vCPU-minutes.", "Of these, the runs added for the analysis of the Fermi level (methods run: r²SCAN) used 31 vCPU-minutes.", "A calculation may also rest on runs that weren't added for it."]}}